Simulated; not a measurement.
{"formula": "BaMgF6", "space_group": "C2/m", "property": "magnetic ground state among collinear orders", "method": {"name": "r²SCAN", "program": "dft", "known_error": "On insulators without a U in our tests, it told rightly whether a magnet has a net moment or is an antiferromagnet in 124 of 135, missed measured ordered moments by 0.4 μB on average, and gave an order to 9 of 22 that really have none. Its competing phases and elements may have used any of our builds. Put on one zero, their energies agreed within 0.13 meV per atom in nine of ten, but about one magnetic run in fifty ended in another state."}, "notes": ["The moments are spins alone, and a site's is that within a sphere whose radius is about 0.4 of its atom's shortest bond.", "A label such as F1 counts that element's sites, in the structure's order.", "Where the moments lie on non-metals, the gap in r²SCAN can be far narrower than a hybrid functional's."], "caution": "Some of these results are doubtful; see the notes after them.", "structure": {"cell": {"a": 6.707, "b": 8.022, "c": 4.368, "beta": 96.75}, "sites": [["Ba", "2a", 0, 0, 0], ["Mg", "2d", 0, 0.5, 0.5], ["F", "4i", 0.2215, 0, 0.5463], ["F", "8j", 0.0841, 0.3276, 0.8299]], "relaxed_in": "r²SCAN", "starting_structure": "a calculated one from the Alexandria database"}, "values": {"magnetic_order": "ferromagnetic", "kind_of_order_is_decided_in_this_method": false, "net_moment_μB_per_formula_unit": 2.0, "magnetisation_T": 0.2, "site_moments_μB": {"F1": 0.06, "F2": 0.46}, "list_of_orders": [{"order": "parallel spins", "energy_meV_per_magnetic_atom": 0}, {"order": "spins opposed in all of the F2–F2 pairs at 2.77 Å, none at 2.82 Å and none at 2.97 Å", "energy_meV_per_magnetic_atom": 0.2}, {"order": "spins opposed in none of the F2–F2 pairs at 2.77 Å, all at 2.82 Å and none at 2.97 Å", "energy_meV_per_magnetic_atom": 0.4}, {"order": "spins opposed in all of the F2–F2 pairs at 2.77 Å, all at 2.82 Å and none at 2.97 Å", "energy_meV_per_magnetic_atom": 0.4}]}, "ground_state": {"method": "r²SCAN", "program": "dft", "energy_above_hull_meV_per_atom": 87}, "notes_on_the_results": {"notes": ["By their coarse meshes of k-points, the list's energies can be several meV off.", "The lowest orders that were compared lie within 1 meV per magnetic atom of each other, so in this method the crystal would order only below about 10 K, if at all, unless other pairs of spins couple more strongly.", "The magnetic order is undecided, since the lowest states are too close to rank with confidence. One of them has opposed spins and no net moment, and the values are for another.", "This is the lowest state found from 19 collinear starts. The list's distances and energies, per magnetic atom, are from rougher runs with fewer k-points, on the structure relaxed from parallel spins. With the full k-points, and relaxed only where that promised a gain, the best other state lies 0.2 meV per magnetic atom higher. The gap depends on the order: in r²SCAN and on the same k-points, another state, with opposed spins and no net moment, has a gap that is 0.15 eV wider. In the rougher runs, an opposed order at +0.5 meV per magnetic atom has a gap in r²SCAN that is 0.21 eV wider than parallel spins'. The list leaves out further states, from +0.5 up. The atoms that count as magnetic here are 2/3 of the F."]}}